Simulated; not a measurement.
{"property": "capture of carriers at a defect's level", "host": "β-Ga₂O₃", "formula": "Ga2O3", "space_group": "C2/m", "defect": "Mg on a site of Ga next to Mg on a site of Ga", "symbol": "Mg_Ga–Mg_Ga", "level": "(-1/-2)", "lies_on": "site 2 of Ga's 2 kinds (6 O at a mean 2.00 Å in the crystal) and site 2 of Ga's 2 kinds (6 O at a mean 2.00 Å in the crystal)", "series": ["Capture at the levels of Mg_Ga–Mg_Ga in β-Ga₂O₃", "Capture at the (-1/-2) level of Mg_Ga in β-Ga₂O₃, alone and with a neighbouring defect"], "method": "Every value is calculated by DFT, and not measured, in our plane-wave PAW DFT code. Each is under its method's name: the screened hybrid HSE06; DD-r²SCAN, which is r²SCAN with a share of 1/ε∞ = 0.265 of unscreened exact exchange; the middle-range hybrid HISS; or plain r²SCAN, whose gap is too narrow. The cell has 170 sites, on r²SCAN's lattice, with one mean-value k-point and smooth cutoffs centred on 510 eV (HSE06 and HISS) and 540 eV (DD-r²SCAN and r²SCAN). Each charge's start came from a search of many sites, shapes and spins in r²SCAN and HSE06, on an earlier build. HSE06 relaxed those starts. To find two states that a downhill path joins, one charge's structure is then given the other charge and relaxed. Each method relaxed both states at those spins, and followed each along the line through the minima, with closed shells kept unpolarised. Lower electronic states were searched for at both minima's structures, and not at the other points. The points take a looser SCF tolerance than the default, which moved a test's energy by under 0.2 meV. Where the carrier leaves its orbital on the defect, the difference of the two curves is extended as a straight line. Levels have Kumagai and Oba's correction (Phys. Rev. B 89, 195205), and count from that method's own band edges. The ions beyond the cell are added, as a second vibration that a point charge displaces, to the relaxation energies, Huang–Rhys factors, light, barriers and cross-sections. Cross-sections follow Alkauskas, Yan and Van de Walle (Phys. Rev. B 90, 075202), on each method's anharmonic curves. All take HSE06's electron–phonon coupling with the bands within 26 meV of the edge, uncorrected for the cell's charge, and a point charge's Sommerfeld factor at HSE06's harmonic mean mass. That analysis is by our own code. There is no spin–orbit coupling, dispersion term, vibrational entropy or narrowing of the gap by vibrations.", "lab_check": {"result": "This kind missed most of the marks that were set before it was compared with measurements. Only its levels passed. The figures are HSE06's, mostly for Si, Ge and GaN, and no gate oxide or silicon nitride was checked.", "levels": "Passed in HSE06 and DD-r²SCAN, and missed in the other two. 55 of 57 were found, and missed by 0.13 eV on average (10% of the gap), and by up to 0.67. DD-r²SCAN's missed by 0.13, HISS's by 0.18 and r²SCAN's by 0.28. Differences within a host missed by 0.14 eV, which is 90% of their mean size, though those over 0.2 eV had the right sign in 93% of pairs. The only three in oxides (Ga₂O₃ and ZnO) were all about 0.4 eV too shallow (34 to 71% of their depth). HSE06's gaps of GaN and AlN are 8% too narrow, and the other hybrids' 5 to 16% too wide. Oxides' gaps may be further off.", "relaxation_energies": "Missed. 20 were too large by 0.17 eV on average (53% of the measured mean), as an offset and not a factor, and the other hybrids' were larger still. In GaN about 0.07 eV of that comes from how the measured ones are defined. Changes within a host were good to 28%, and those over 0.1 eV had the right sign in 96% of pairs. Ten phonon energies were 37% too low, largely as they leave out the ions beyond the cell.", "light": "Missed. All 16 energies were too low, by 0.45 eV on average (17%; DD-r²SCAN's missed by 12% and HISS's by 11%) and by up to 1.3 in ZnO, though changes over 0.2 eV within a host all had the right sign. Ten widths in GaN were within 11% on average, but their order was unreliable.", "cross_sections": "Missed badly. 30 of 44 got a value. The 16 that release under three times their relaxation energy were off by a median factor of 10, and by up to 10⁵. The other 14 were off by a median factor of about 6,000, and by up to 10¹⁰ or more, nearly all too low, as were all 7 at attractive centres.", "barriers": "Missed. The cross-sections' own had a value for only 11, which missed by 0.02 eV on average, or as much as their size. Of the 16 classical barriers on the curves, 8 were under 0.1 eV, and the rest were 0.12 to 2.3 eV. So a high barrier or a small cross-section here doesn't show that the real capture is slow."}, "known_error": "A random sample, of 69 levels of 25 defects, was repeated in HSE06 in a cell about twice as large, at one k-point. In gaps over 2 eV the levels moved by 0.3% of the gap on average, the relaxation energies by 1.5% of their mean and the barriers by 5% of theirs. In narrower gaps those were 1.3%, 7% and 27%, the last mostly in a few cases. Cross-sections typically moved under twofold, but at worst by over 10⁵ (in Ge). By the later, fuller set of those repeats, about one in nine distances between the minima, and one in seven Huang–Rhys factors, moved by 10% or more. Searching 26 crossings in all coordinates changed their barriers by about 20% of their mean, and lowered 5 by over 0.1 eV. In a small cell, VASP's HSE06 repeated 172 sums of the two relaxation energies to 0.3% of their mean in the wider gaps, and to 0.5% in the narrower. In one more it ended in another electronic state, and was 55% higher. A barrier that rests on an extended curve is rough. Searching 61 defects again, with three times the random moves, found a lower state at 7 of their 183 stable charges (4%).", "definitions": "Q is the mass-weighted distance along the straight line from the higher charge's minimum (x = 0) to the lower's (x = 1). A charge's relaxation energy is its energy at the other's structure above its own minimum. Its phonon energy is from the cell's curvature along Q about that minimum, and its Huang–Rhys factor counts the phonons in its relaxation. A barrier on the curves is the least classical energy at which the two states meet, with the carrier at its band's edge. Tunnelling or a crossing off the line can make a real activation energy far lower, and a repulsive centre's field adds to it. Marcus's is (released − λ)²/4λ, for the mean relaxation energy λ, where the two are within twofold. A capture is inverted if it releases more than the final charge's relaxation energy. Light's energies are vertical ones, between the level and that band's edge. They're given where they lie in the gap and both charges keep the carrier on the defect, and don't show that it glows. A width is at half height, for a Gaussian. It takes one vibration along the line for all those in the cell, and so is narrower than they would give wherever soft and stiff ones both take part. A cross-section is for direct capture by many phonons alone, into one final structure, and is the coefficient over √(3kT/m), with the density-of-states mass. It leaves out capture through excited or hydrogen-like states, other vibrations, Auger capture and light, so a real one can be far larger. The carrier is taken to be in its band, though many oxides trap holes by themselves. A host's atom between the sites, with an empty site beside it, has sometimes just swung aside by about 1 Å, with its bonds whole. A small v is a vacancy.", "notes_with_values_in_HSE06_unless_they_name_another_method": ["In this host HSE06 traps a hole with no defect, about 0.24 eV from its band's edge. So a defect binds one only by as much as its level is deeper than that.", "Some of these results are doubtful; see the notes after them."], "band_gap_eV": {"HSE06": 4.21, "DD-r²SCAN": 5.54, "HISS": 5.39, "r²SCAN": 3.02}, "level_above_valence_band_eV": {"HSE06": 1.14, "DD-r²SCAN": 1.94, "HISS": 1.77, "r²SCAN": 0.61}, "distance_between_the_minima_u½Å": {"HSE06": 2.65, "DD-r²SCAN": 2.79, "HISS": 2.87, "r²SCAN": 0.78}, "longest_move_of_an_atom_Å": {"HSE06": 0.2, "DD-r²SCAN": 0.21, "HISS": 0.22, "r²SCAN": 0.03}, "part_of_each_relaxation_energy_from_ions_beyond_the_cell_eV": 0.3, "states": [{"charge": -1, "net_spin_μB": 1, "structure_in_HSE06": "One Mg lies on a 6-fold site of Ga, with 6 O at 1.99 to 2.16 Å. Those two atoms are 3.07 Å apart.", "relaxation_energy_eV": {"HSE06": 0.74, "DD-r²SCAN": 1.16, "HISS": 1.35, "r²SCAN": 0.38}, "phonon_energy_meV": {"HSE06": 30, "DD-r²SCAN": 32, "HISS": 33, "r²SCAN": 36}, "Huang_Rhys_factor": {"HSE06": 18.0, "DD-r²SCAN": 30.0, "HISS": 36.0, "r²SCAN": 6.2}}, {"charge": -2, "net_spin_μB": 0, "structure_in_HSE06": "Those two atoms are 3.07 Å apart.", "relaxation_energy_eV": {"HSE06": 1.33, "DD-r²SCAN": 1.47, "HISS": 1.54, "r²SCAN": 0.41}, "phonon_energy_meV": {"HSE06": 37, "DD-r²SCAN": 38, "HISS": 39, "r²SCAN": 39}, "Huang_Rhys_factor": {"HSE06": 31.0, "DD-r²SCAN": 34.0, "HISS": 36.0, "r²SCAN": 6.6}}], "electron_capture": {"reaction": "Mg_Ga–Mg_Ga(-1) + e⁻ → Mg_Ga–Mg_Ga(-2)", "centre": "repulsive", "energy_released_eV": {"HSE06": 3.07, "DD-r²SCAN": 3.6, "HISS": 3.62, "r²SCAN": 2.41}, "Marcus's_barrier_eV": {"HSE06": 1.0, "DD-r²SCAN": 0.99, "HISS": 0.82, "r²SCAN": "over 2.5"}, "emitted_light_eV": {"HSE06": 1.74, "DD-r²SCAN": 2.13, "HISS": 2.08, "r²SCAN": 2.0}, "its_width_at_0_K_eV": {"HSE06": 0.58, "DD-r²SCAN": 0.59, "HISS": 0.6, "r²SCAN": 0.4}, "absorbed_light_that_frees_the_carrier_eV": {"HSE06": 3.81, "DD-r²SCAN": 4.76, "HISS": 4.96, "r²SCAN": 2.8}, "doubts_on_the_cross_section": "The coupling along the line is very weak, as it is where symmetry forbids it, so other vibrations, or a band just past the edge, may carry the capture.", "direct_multiphonon_cross_section_at_300_K_cm²": {"HSE06": 6.3e-24, "DD-r²SCAN": "under 1e-24", "HISS": "under 1e-24", "r²SCAN": "under 1e-24"}, "in_HSE06": {"coupling_eV_per_u½Å": 0.0034, "coupling_taken_at": "Mg_Ga–Mg_Ga(-2)", "Sommerfeld_factor_at_300_K": 0.029, "coefficient_at_300_K_cm³_per_s": 1.4e-16, "cross_section_cm²": {"150 K": "under 1e-24", "450 K": 1.4e-22}, "its_activation_energy_near_300_K_eV": 0.19}}, "hole_capture": {"reaction": "Mg_Ga–Mg_Ga(-2) + h⁺ → Mg_Ga–Mg_Ga(-1)", "centre": "attractive", "energy_released_eV": {"HSE06": 1.14, "DD-r²SCAN": 1.94, "HISS": 1.77, "r²SCAN": 0.61}, "barrier_rests_on_an_extended_curve_in": "DD-r²SCAN, HISS and r²SCAN", "barrier_on_the_curves_eV": {"HISS": 0.03, "r²SCAN": 0.04}, "Marcus's_barrier_eV": {"HSE06": 0.0, "DD-r²SCAN": 0.08, "HISS": 0.02, "r²SCAN": 0.03}, "emitted_light_eV": {"HSE06": 0.4, "DD-r²SCAN": 0.79, "HISS": 0.43, "r²SCAN": 0.23}, "absorbed_light_that_frees_the_carrier_eV": {"HSE06": 2.47, "DD-r²SCAN": 3.41, "HISS": 3.31, "r²SCAN": 1.02}, "doubts_on_the_cross_section": "A value over 1.1e-14 cm² passes what s-wave scattering allows at 300 K, so it only shows that the capture is very fast.", "direct_multiphonon_cross_section_at_300_K_cm²": {"HSE06": 8.1e-13, "DD-r²SCAN": 6.5e-13, "HISS": 3.6e-12, "r²SCAN": 5.3e-13}, "its_range_among_the_hybrids_in_decades": 0.7, "in_HSE06": {"coupling_eV_per_u½Å": 0.064, "coupling_taken_at": "Mg_Ga–Mg_Ga(-1)", "Sommerfeld_factor_at_300_K": 56.0, "coefficient_at_300_K_cm³_per_s": 4.9e-06, "cross_section_cm²": {"150 K": 1.4e-12, "450 K": 6.7e-13}, "its_activation_energy_near_300_K_eV": -0.02}}, "agreement_between_methods": {"the_level_lies": {"in the gap's lower half": "HSE06, DD-r²SCAN, HISS and r²SCAN"}, "the_lower_barrier_on_the_curves_is": {"the hole's": "HSE06, DD-r²SCAN, HISS and r²SCAN"}, "the_electron's_capture_is": {"inverted": "HSE06, DD-r²SCAN, HISS and r²SCAN"}, "the_hole's_capture_is": {"inverted": "HSE06, DD-r²SCAN, HISS and r²SCAN"}, "range_of_λ_among_the_hybrids_as_percent_of_its_mean": 33}, "atoms_in_HSE06": {"orbital_that_takes_the_carrier": "By Löwdin's projections at x = 0.5 and one k-point, which can make like atoms differ, it has 66% on O9 (mostly p) and 5% on O1 (mostly p), and 3% on the half of the atoms that is furthest from the defect.", "bonds_and_near_distances_that_change_most_Å_from_-1_to_-2": ["Ga1–O9 2.110 → 1.902", "O11–Ga1 1.990 → 2.139", "O9–Mg2 2.159 → 2.038", "Ga2–O9 1.908 → 1.793", "O7–Mg2 2.070 → 2.167", "Ga2–O12 1.824 → 1.879"], "columns": "atom | place at x = 0, in Å from the defect's middle | move to x = 1, in Å | moments at x = 0 and 1, in μB | Bader charges likewise", "nearest_atoms": ["Mg1 | -0.86 -0.79 -0.99 | 0.01 0.00 0.00 | 0.00 0.00 | 1.75 1.75", "Mg2 | 0.86 0.79 0.99 | -0.02 -0.08 0.08 | 0.01 0.00 | 1.75 1.75", "O1 | 2.79 0.71 1.48 | 0.03 0.02 -0.03 | 0.03 0.00 | -1.38 -1.39", "O2 | -2.83 -0.81 -1.36 | 0.01 0.00 -0.01 | 0.00 0.00 | -1.39 -1.39", "O3 | -1.07 0.78 0.39 | -0.01 0.02 -0.02 | 0.01 0.00 | -1.45 -1.45", "O4 | 0.49 2.32 2.27 | -0.01 0.00 0.01 | 0.00 0.00 | -1.40 -1.40", "O5 | -0.45 0.79 -2.21 | 0.00 0.00 -0.01 | 0.00 0.00 | -1.40 -1.40", "O6 | -0.49 -2.40 -2.19 | 0.01 0.00 -0.01 | 0.00 0.00 | -1.40 -1.40", "O7 | 1.03 2.35 -0.36 | 0.00 -0.01 0.01 | 0.00 0.00 | -1.40 -1.39", "O8 | 1.08 -0.88 -0.26 | 0.00 0.01 -0.03 | 0.01 0.00 | -1.43 -1.45", "O9 | 0.55 -0.86 2.36 | -0.10 -0.02 -0.06 | 0.82 0.00 | -0.82 -1.40", "O10 | -1.01 -2.40 0.45 | -0.02 -0.02 -0.03 | 0.01 0.00 | -1.39 -1.39", "Ga1 | 0.89 -2.40 0.95 | -0.04 0.11 0.13 | 0.01 0.00 | 2.05 2.05", "Ga2 | 1.03 -0.80 4.20 | -0.06 -0.01 -0.19 | 0.01 0.00 | 1.97 1.96", "O11 | 1.05 -3.90 -0.34 | -0.01 0.01 0.03 | 0.00 0.00 | -1.35 -1.35", "O12 | -0.38 -0.80 5.35 | 0.01 -0.01 -0.03 | 0.00 0.00 | -1.34 -1.35"]}, "curves_in_HSE06": {"columns": "x | Q in u½Å | the cell's energy in eV above its own minimum, of Mg_Ga–Mg_Ga(-1) | of Mg_Ga–Mg_Ga(-2). Brackets mark a point that the curve leaves out, as one charge's electrons are changing their state there or before it, and a dash one that wasn't obtained.", "points": ["-1.80 | -4.78 | 2.609 | 6.778", "-1.32 | -3.51 | 1.402 | 4.864", "-0.87 | -2.30 | 0.601 | 3.278", "-0.43 | -1.15 | 0.149 | 2.018", "0.00 | 0.00 | 0.000 | 1.033", "0.25 | 0.66 | 0.048 | 0.599", "0.50 | 1.33 | 0.179 | 0.275", "0.75 | 1.99 | 0.335 | 0.071", "1.00 | 2.65 | 0.440 | 0.000", "1.35 | 3.59 | 0.653 | 0.155", "1.69 | 4.48 | 1.128 | 0.620", "2.02 | 5.36 | (1.927) | 1.421", "2.35 | 6.23 | (3.121) | 2.625"]}, "host_crystal": {"primitive_cell_Å": ["0.0000 3.0398 0.0000", "-1.3888 0.0000 5.6410", "6.1283 -1.5199 0.0022"], "supercell_matrix": [[-2, -2, -1], [-4, 1, 0], [1, -1, -2]], "nearest_image_Å": 12.6, "means_over_directions_in_r²SCAN": {"optical_permittivity": 3.78, "static_permittivity": 11.0, "mean_longitudinal_optical_phonon_meV": 80}, "masses_of_one_band_and_valley_in_HSE06": {"electron": {"density_of_states": 0.27, "harmonic_mean": 0.27}, "hole": {"density_of_states": 3.7, "harmonic_mean": 3.6}}}, "notes_on_the_results": {"notes_with_values_in_HSE06_unless_they_name_another_method": ["In the search for starts this pair at -1 and -2 lay above its separated parts at every Fermi level, so there it isn't bound, and would last only while they can't move.", "In HSE06 the carrier moves to other atoms on the way to the valence band, and the curves follow it. Its first orbital might give a lower barrier.", "In DD-r²SCAN and HISS the carrier changes its orbital on the defect between the minima. The curves keep to one orbital, so barriers beyond that change are less sure."]}, "run_times": ["HSE06 relaxation and search for lower electronic states in our DFT code, 3 runs (170 atoms): 21 to 28 s each on one H100.", "HSE06 in our DFT code: both charges' relaxations, the points of both curves, and the searches for lower electronic states (170 atoms): 225 s on one H100.", "HSE06 relaxation of the perfect supercell, and band edges in the primitive cell, in our DFT code (170 atoms): 19 s on one H200.", "HSE06 electron–phonon couplings with the band edges in our DFT code (170 atoms): 176 s on one H100.", "DD-r²SCAN in our DFT code: both charges' relaxations, the points of both curves, and the searches for lower electronic states (170 atoms): 283 s on one H100.", "DD-r²SCAN relaxation of the perfect supercell, and band edges in the primitive cell, in our DFT code (170 atoms): 17 s on one H200.", "HISS in our DFT code: both charges' relaxations, the points of both curves, and the searches for lower electronic states (170 atoms): 273 s on one H100.", "HISS relaxation of the perfect supercell, and band edges in the primitive cell, in our DFT code (170 atoms): 51 s on one H200.", "r²SCAN in our DFT code: both charges' relaxations, the points of both curves, and the searches for lower electronic states (170 atoms): 764 s on 32 vCPUs (Intel Xeon 6975P-C).", "r²SCAN relaxation of the perfect supercell, and band edges in the primitive cell, in our DFT code (170 atoms): 20 s on 32 vCPUs (AMD EPYC)."]}